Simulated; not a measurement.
{"formula": "RbLiCdS2", "space_group": "I-4m2", "property": "refractive index and optical absorption", "method": {"name": "r²SCAN+rVV10 by independent particles, moved to HSE06's gap, without excitons, local fields, phonons or spin–orbit coupling", "program": "dft", "known_error": "In our tests on 54 crystals with direct gaps over 1.2 eV, it missed the refractive index measured below the gap by 3% on average, while Abbe numbers were about a quarter too high, and absorption near the edge was often only half the measured."}, "notes": ["The onsets share the error of HSE06's gap. In our tests on 150 semiconductors to which it gave 1 to 4 eV, HSE06 missed the measured gap by 0.3 eV on average, and was up to about 1 eV too narrow in ionic ones.", "The remaining notes are on the crystal's structure and ground state.", "The gap in r²SCAN+rVV10 is typically 20 to 30% too narrow, by our tests."], "structure": {"cell": {"a": 4.166, "c": 13.689}, "sites": [["Rb", "2a", 0, 0, 0], ["Li", "2c", 0, 0.5, 0.25], ["Cd", "2d", 0, 0.5, 0.75], ["S", "4e", 0, 0, 0.3556]], "relaxed_in": "r²SCAN+rVV10", "starting_structure": "a calculated one, made by putting other elements into a structure from the Materials Project or the Crystallography Open Database and relaxing it with the learned potential PET-OMat"}, "values": {"refractive_index_at_long_wavelengths": 2.08, "electronic_permittivity": 4.31, "refractive_index_at_589_nm": 2.16, "refractive_index_at_589_nm_by_polarisation": {"across c": 2.17, "along c": 2.14}, "birefringence_at_long_wavelengths": 0.029, "birefringence_at_589_nm": 0.031, "abbe_number": 15, "onset_of_direct_absorption_at_1_per_μm_eV": 3.16, "onset_above_band_gap_eV": 0.1, "onset_of_direct_absorption_at_10_per_μm_eV": 4.02, "direct_absorption_at_589_nm_per_μm": 0, "efficiency_of_an_ideal_solar_cell_0.5_μm_thick_by_direct_absorption_percent": 3.2}, "ground_state": {"method": "r²SCAN+rVV10", "program": "dft", "energy_above_hull_meV_per_atom": 0, "magnetic_order": "none"}, "notes_on_the_results": {"notes": ["Every transition is moved up by 0.55 eV, which makes the least direct gap 3.06 eV, as in HSE06. That is also its band gap.", "The transition across r²SCAN+rVV10's least direct gap, at Γ, is allowed: its Kane energy 2|p|²/m is 2.22 eV, as a mean over polarisations (0.00 across c and 6.7 along c).", "Some polarisation reaches 1 per μm at 3.08 eV, and at 3.24 eV all of them do, a spread of 0.17 eV. By axis, it is first reached at 3.24 eV across c and 3.08 eV along c.", "Up to 10 eV, the mean ε₂, smoothed by 0.1 eV, has peaks of 6.7 at 6.5 eV, 7.4 at 7.3 eV and 6.9 at 8.1 eV.", "Sunlight (AM1.5G) offers 1.5 mA/cm² above the band gap of 3.06 eV, of which a film 500 nm thick on a mirror, with no reflection at its front, absorbs 1.3. With only the radiative loss of a perfect absorber with that gap, a film's efficiency would be 3.2%."]}, "run_times": {"this_property": ["HSE06 single point (5 atoms, 72 k-points): 13 s on 16 vCPUs (Intel Xeon).", "r²SCAN+rVV10 single point with independent-particle optics (5 atoms, 147 k-points, 45 bands, k·p interpolation between the k-points): 14 s on 4 vCPUs (Intel Xeon).", "r²SCAN+rVV10 single point with independent-particle optics (5 atoms, 147 k-points, 1 k-point for the optics, 11 empty bands): 14 s on 4 vCPUs (Intel Xeon).", "Together these used 5.3 vCPU-minutes."]}}